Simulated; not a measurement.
{"formula": "IrPt2Al3", "space_group": "P4/mmm", "property": "electric field gradients and quadrupole couplings", "method": {"name": "r²SCAN", "program": "dft", "known_error": "These runs use's own PAW data, which differ from the ground state's."}, "notes": ["The gradients are for atoms at rest. Vzz is the tensor's principal value of largest size. A coupling is the size of eQVzz/h, for the isotope's tabulated quadrupole moment Q (Stone, IAEA, INDC(NDS)-0833, 2021). A site's number counts its element's sites in the structure's order.", "Spin–orbit coupling is left out, which can move the gradients at and beside Ir and Pt. In our tests it moved some heavy elements' by next to nothing, and Bi's in Bi₂Se₃ by over half.", "We haven't compared a gradient at Pt with measurement, so the known error doesn't cover it."], "caution": "Some of these results are doubtful; see the notes after them.", "structure": {"cell": {"a": 2.902, "c": 10.049}, "sites": [["Ir", "1a", 0, 0, 0], ["Pt", "2g", 0, 0, 0.3303], ["Al", "1d", 0.5, 0.5, 0.5], ["Al", "2h", 0.5, 0.5, 0.1583]], "relaxed_in": "r²SCAN", "starting_structure": "a calculated one from the Alexandria database"}, "values": {"sites": {"Ir": {"Vzz_1e21_V_per_m2": 15.2, "asymmetry": 0.0, "Vzz_axis": "along c", "isotope": "191Ir", "quadrupole_coupling_size_MHz": 300, "highest_NQR_line_MHz": 150}, "Pt": {"Vzz_1e21_V_per_m2": 6.77, "asymmetry": 0.0}, "Al1": {"Vzz_1e21_V_per_m2": -0.41, "asymmetry": 0.0, "isotope": "27Al", "quadrupole_coupling_size_MHz": 1.46, "highest_NQR_line_MHz": 0.438}, "Al2": {"Vzz_1e21_V_per_m2": -0.12, "asymmetry": 0.0, "isotope": "27Al", "quadrupole_coupling_size_MHz": 0.437, "highest_NQR_line_MHz": 0.131}}}, "ground_state": {"method": "r²SCAN", "program": "dft", "energy_above_hull_meV_per_atom": 87, "magnetic_order": "none"}, "notes_on_the_results": {"notes": ["By Löwdin's projections in the DFT code, Ir's d orbitals hold 8.20 electrons, and dxy + dx²−y² − (dxz + dyz)/2 − dz² is −0.14, with z along the axis of Vzz. These counts move charge from anions to cations, so they compare only between sites with like neighbours, and to about 0.03 electron. A positive imbalance makes Vzz more positive, but uneven p orbitals, which aren't counted, often outweigh it.", "The gradient at Pt is what is left of large parts that cancel.", "The gradient at Ir is less sure than the known error says.", "At Pt, Al1 and Al2, a coarser mesh of k-points may change the gradient by up to a quarter, or by 0.04 × 10²¹ V/m² where it is small."]}, "run_times": {"this_property": ["r²SCAN single point with electric field gradients (6 atoms, 4,704 k-points): 51 s on 4 vCPUs (Intel Xeon).", "r²SCAN single point with electric field gradients on a coarser k-mesh as a check (6 atoms, 2,312 k-points): 13 s on 4 vCPUs (Intel Xeon).", "r²SCAN single point (6 atoms, 1,014 k-points): 11 s on 4 vCPUs (AMD EPYC).", "Together these used 5.0 vCPU-minutes."]}}